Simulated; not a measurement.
{"compound": "Si8H8O12", "formula": "H8O12Si8", "g_per_mol": 424.7, "smiles": "O1[SiH]2O[SiH]3O[SiH]4O[SiH]1O[SiH]1O[SiH](O2)O[SiH](O3)O[SiH](O4)O1", "crystal": "The start is a measured structure (at 100 K, Auf der Heyde et al., 1991, Chimia 45 38; COD 1546331). As it's used here, it's in R-3 and is made of molecules, with 1 H8O12Si8 in a primitive cell.", "method": "Plane-wave PAW DFT in VASP 6.6.1, at 520 eV, without spin–orbit coupling. rev-vdW-DF2 relaxed the crystal, with its cell and in its starting symmetry unless a mode at Γ proved clearly unstable, and the free molecule. r²SCAN-D4, r²SCAN+rVV10 and, in all but the dearest crystals, PBE0-D4 are single points on those structures. The compound is taken to stay this crystal and to evaporate whole: melting, other crystal forms, the loss of a ligand and decomposition weren't calculated, so a value doesn't show that it can be sublimed. Each molecule is in a cube that keeps it over 9 Å from its images, with a dipole correction. The crystal's k-mesh is 2×2×2 for its energies, in a primitive cell of 7.2×7.2×7.2 Å. PBE0's exact exchange is cut off at 7 Å in both phases. No larger or smaller molecule was tried in the vapour. Every method shares rev-vdW-DF2's harmonic vibrations. The crystal has no thermal expansion or disorder, which overstates the entropy of sublimation and the pressure. The gas is ideal, with one conformer and any mirror image. Above its melting point the real pressure is the liquid's, which is lower. The vibrations come from finite differences, of 0.015 Å in the gas and 0.015 Å in the crystal, in a cell of 112 atoms at one k-point, with Phonopy and no dipole–dipole correction. Imaginary modes count as real, and none as under 8 cm⁻¹.", "known_errors": ["In a check against measurements, rev-vdW-DF2 met our marks for enthalpies and temperatures, but missed our mark for changes between like compounds. They're mostly halides, carbonyls, cyclopentadienyls and β-diketonates, with no amide or alkoxide. Some vibrations, single points and gases' shapes were redone after its first scores.", "On 69 measured crystals the enthalpy's mean error was 13% in rev-vdW-DF2, 13% in r²SCAN-D4, 19% in r²SCAN+rVV10 and 11% in PBE0-D4, with biases of +8%, +3%, +17% and +3%. Part of that is the measurements', as two of one compound differ by 13% on average, in the 39 that have several. In rev-vdW-DF2 the change between 92 like pairs was off by 14 kJ/mol (81% of its mean size), with the right sign in 40 of the 53 changes of 10 kJ/mol or more.", "On 29, the kelvins at which a measured pressure is reached were off by 8%, 12%, 8% and 12%, in that order of methods, and the pressures by a mean 1.0, 1.6, 1.0 and 1.7 powers of ten. For the 16 metal-organics, hypothetical packings included, log10 of the calculated pressure over the measured one averaged +1.2, +1.9, +0.1 and +2.4, and 9 M(acac)3's entropies of sublimation were 12 to 20% too high, which r²SCAN+rVV10's high enthalpies offset.", "Hypothetical packings were off by 24% in 25 enthalpies and 15% in 6 temperatures, in rev-vdW-DF2. The worst temperature, ZrBr4's, was off by -44%.", "A second DFT program, our DFT code, repeated 44 early crystals' static energies on the same structures. It differed by a mean 1.5% in r²SCAN+rVV10, but was always lower in rev-vdW-DF2: by 4 to 7% for compounds with carbon, and by up to 18% for halides.", "In small crystals, 680 eV (six tested) or finer grids (five) moved the static energies by 0.6% at most. Another 3 Å on the least vacuum and the mesh's least repeat (eleven) moved them by up to 0.3%, or 2% in SbI3. A larger cell for the vibrations moved six crystals' entropies by up to 1.6%, and their lowest optical modes by up to 7%, but in 39 whose first cell had forces of over 0.04 eV/Å it moved the entropy by up to 6%, and in 17 of those a low mode by 10 to 58%. ", "For a random 30 early molecules of over 35 atoms, a longer search of the gas's shapes, from another seed, gained at most 0.6 kJ/mol (0.3% of the static energy). "], "spin": {"net_unpaired_electrons": "0", "about": "No other spin of the crystal's own molecule was calculated."}, "sublimation": [{"change": "Si8H8O12, crystal → Si8H8O12, gas", "static_energy_kJ_per_mol": {"rev-vdW-DF2": 116.9, "r²SCAN-D4": 122.7, "r²SCAN+rVV10": 124.1, "PBE0-D4": 145.8, "range": "28.9 kJ/mol, 23% of their mean size"}, "enthalpy_at_298_K_kJ_per_mol": {"rev-vdW-DF2": 111.5, "r²SCAN-D4": 117.3, "r²SCAN+rVV10": 118.7, "PBE0-D4": 140.4, "range": "28.9 kJ/mol, 24% of their mean size"}, "entropy_at_298_K_and_1_bar_J_per_mol_K": 200, "zero_point_change_kJ_per_mol": -3.0}], "vapour_pressure_over_the_crystal": {"°C": [25, 125, 175, 225], "log10_Pa": {"r²SCAN-D4": [-5.1, 0.0, 1.7, 3.0], "r²SCAN+rVV10": [-5.4, -0.2, 1.5, 2.9], "PBE0-D4": [-9.2, -3.0, -1.0, 0.6]}, "K_at_which_it_is_133_Pa_(1_Torr)": {"rev-vdW-DF2": 439, "r²SCAN-D4": 463, "r²SCAN+rVV10": 468, "PBE0-D4": 557, "range": "118 K, 24% of their mean size"}}, "parts_of_the_first_static_energy_kJ_per_mol": {"parting_the_rigid_molecules_in_rev-vdW-DF2": 117.5, "their_relaxing_in_the_gas_in_rev-vdW-DF2": -0.6, "the_D4_term_of_r²SCAN-D4": 87.8, "the_D4_term_of_PBE0-D4": 162.9}, "in_rev-vdW-DF2": {"mean_bonds_Å": {"measured": {"Si–O": 1.618}, "relaxed_crystal": {"Si–O": 1.638}, "gas": {"Si–O": 1.636}}, "crystal": {"density_g_per_cm3": 1.989, "short_contacts_between_molecules_Å": {"Si···Si": 4.21, "Si···O": 3.54, "Si···H": 3.24}, "lowest_optical_modes_at_Γ_cm-1": "48 48 48 56 73 73 77 80 80 163 163 163", "space_group": "R-3", "hall_symbol": "-R 3", "cell_Å_and_degrees": [9.02, 9.02, 15.095, 90.0, 90.0, 120.0], "fractional_sites": "Si 0.3333 0.6667 0.9860; Si 0.6559 0.8796 0.1065; O 0.5303 0.7821 0.0221; O 0.5864 0.9910 0.1596; H 0.3333 0.6667 0.8889; H 0.8307 0.9937 0.0745"}, "gas": {"Si8H8O12": {"search": "The learned potential OrbMol-v2 relaxed 8 shaken starts, with any groups turned, and no other isomer tried. DFT relaxed the shape that it has in the crystal's start, and the potential's lowest. They ended within 0.3 kJ/mol.", "dipole_D": 0.0, "symmetry_within_0.3_Å": {"symmetry_number": 24}, "lowest_modes_cm-1": "15 56 56 56 68 68 155 155 163 163 163 278", "structure_Å": "Si 1.935 1.328 -1.383; Si 1.642 1.291 1.748; Si -1.159 1.816 -1.666; Si 1.452 -1.779 -1.465; Si -1.452 1.779 1.465; Si 1.159 -1.816 1.666; Si -1.642 -1.291 -1.748; Si -1.935 -1.328 1.383; O 2.151 1.574 0.220; O 0.466 1.890 -1.833; O 2.036 -0.271 -1.712; O 0.115 1.846 1.932; O -1.570 2.162 -0.121; O 1.684 -0.316 2.053; O -1.684 0.316 -2.053; O 1.570 -2.162 0.121; O -0.115 -1.846 -1.932; O -2.036 0.271 1.712; O -0.466 -1.890 1.833; O -2.151 -1.574 -0.220; H 2.979 2.044 -2.129; H 2.529 1.987 2.692; H -1.785 2.796 -2.566; H 2.235 -2.739 -2.256; H -2.235 2.739 2.256; H 1.785 -2.796 2.566; H -2.529 -1.987 -2.692; H -2.979 -2.044 2.129"}}}, "run_times": ["r²SCAN single point on a molecule, to choose its spin, in VASP (28 atoms): 50 s on 16 vCPUs (AMD EPYC).", "rev-vdW-DF2 relaxation of a crystal and its cell in VASP (28 atoms): 75 s on 16 vCPUs (AMD EPYC).", "rev-vdW-DF2 force constants of a crystal by finite differences in VASP (112 atoms): 1,310 s on 16 vCPUs (AMD EPYC).", "phonons and free energies from the force constants, in Phonopy (28 atoms): 2 s on 4 vCPUs (Intel Xeon).", "single points on a crystal, up to r²SCAN+rVV10, in VASP (28 atoms): 62 s on 16 vCPUs (AMD EPYC).", "single points on a crystal, up to PBE0, in VASP (28 atoms): 179 s on 16 vCPUs (Intel Xeon).", "rev-vdW-DF2 single point on a molecule in its crystal's shape, in VASP (28 atoms): 72 s on 16 vCPUs (AMD EPYC).", "a search of a molecule's shapes, with the learned potential OrbMol-v2 (28 atoms): 19 s on 8 vCPUs (AMD EPYC).", "rev-vdW-DF2 relaxation of a molecule in VASP, 2 runs (28 atoms): 285 to 357 s each on 16 vCPUs (AMD EPYC).", "rev-vdW-DF2 force constants of a molecule by finite differences in VASP (28 atoms): 483 s on 16 vCPUs (AMD EPYC).", "single points on a molecule, up to r²SCAN+rVV10, in VASP (28 atoms): 273 s on 16 vCPUs (AMD EPYC).", "single points on a molecule, up to PBE0, in VASP (28 atoms): 126 s on 16 vCPUs (AMD EPYC)."]}